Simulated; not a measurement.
{"formula": "Ba2Fe2Ti4O13", "space_group": "C2/m", "property": "phonon spectrum", "method": {"name": "harmonic phonons by finite displacements in r²SCAN+U", "program": "The DFT code for the forces and phonopy 4.13 for the interpolation, with our own scripts for the force constants and sums", "known_error": "In our tests of r²SCAN on magnetic insulators, mostly with a U, the highest optical frequency at Γ, without any longitudinal shift, was typically 1% from the measured one and at worst 35% (17 crystals), and the entropy, which lacks the spins' part, up to 22% too low (4)."}, "notes": ["The force constants are from frozen waves at 8 distinct wavevectors, on a superlattice that is at least 7 Å across.", "Its magnetic state has less symmetry than its space group, as has any distortion that comes with it, which can split modes, and where it makes two kinds of one named point, the softer is listed.", "The LO–TO splitting is from Born charges and ε∞ found by perturbation theory with PBEsol+U, on the crystal as relaxed in PBEsol+U, with a U of 3.5 eV on Fe, so the longitudinal modes and the highest frequency are less sure than the rest.", "The optical frequencies at Γ are without the shift of the longitudinal modes.", "On a superlattice under 10 Å across the displacements may be off by 5% or more, since it has few of the long waves on which they rest.", "The sums over the modes are given whether or not the crystal survives to each temperature, and leave out anharmonicity, thermal expansion and the spins' part.", "An instability between the calculated wavevectors could be missed, as could a weak one to a uniform strain.", "The Debye temperature is that of a Debye spectrum with the same mean frequency, and can lie far from the usual one, which rests on the sound waves.", "The dispersion's lines are in the reciprocal axes of the conventional cell, and run from Γ up to the wave that doubles the primitive cell. A point with * is interpolated, which is least sure for the lowest branches, and can make a real mode imaginary. At ζ = 0 the longitudinal modes have their shift for that direction. On a superlattice under 10 Å across, a low mode with * can be off by half or more, as one was in our test of HfVGe. The moments make some equivalent directions unlike. Each line is only one of those, and its indices don't say which.", "Wavevectors q are in the reciprocal axes of the conventional cell.", "The remaining notes are on the crystal's structure and ground state.", "In our tests on oxides, the gap in r²SCAN with a U missed measured ones by 0.5 eV on average, and was about as often too wide as too narrow.", "r²SCAN+U can choose the wrong magnetic order, or give one to a crystal that really has none."], "values": {"has_imaginary_modes": false, "highest_frequency_cm-1": 879, "optical_frequencies_at_gamma_cm-1": [76, 86, 87, 88, 111, 121, 137, 140, 144, 150, 157, 171, 195, 202, 204, 224, 235, 235, 241, 244, 245, 251, 270, 272, 275, 277, 279, 293, 298, 307, 308, 318, 324, 326, 338, 373, 373, 397, 399, 402, 417, 444, 450, 451, 461, 466, 472, 489, 502, 510, 527, 595, 604, 610, 618, 696, 720, 754, 790, 863], "highest_longitudinal_frequency_at_gamma_cm-1": 874, "frequencies_at_zone_boundary_cm-1": {"q = (0, 0, 1/2)": [50, 61, 69, 72, 74, 80, 115, 116, 120, 122, 146, 147, 158, 166, 190, 194, 195, 202, 217, 224, 237, 248, 248, 250, 258, 267, 269, 270, 274, 285, 301, 302, 313, 325, 327, 330, 342, 355, 362, 379, 393, 398, 418, 438, 446, 454, 454, 458, 479, 486, 495, 509, 511, 525, 598, 608, 613, 684, 690, 765, 778, 833, 879], "q = (1, 0, 0)": [60, 62, 79, 81, 84, 95, 96, 99, 122, 127, 132, 145, 146, 170, 177, 196, 199, 203, 221, 227, 229, 229, 245, 245, 258, 268, 274, 276, 283, 293, 299, 300, 309, 314, 315, 316, 341, 351, 366, 372, 399, 403, 413, 423, 451, 453, 455, 459, 467, 472, 487, 499, 528, 572, 594, 610, 621, 646, 729, 761, 793, 807, 828], "q = (1/2, 1/2, 1/2)": [62, 73, 73, 80, 117, 126, 139, 156, 158, 163, 168, 179, 186, 187, 198, 206, 217, 234, 234, 246, 253, 256, 262, 268, 283, 284, 298, 305, 327, 334, 336, 342, 346, 351, 352, 353, 370, 372, 396, 400, 411, 413, 428, 435, 439, 440, 458, 466, 479, 486, 544, 562, 567, 588, 594, 630, 636, 703, 709, 745, 746, 798, 820], "q = (1/2, 1/2, 0)": [65, 70, 76, 77, 121, 126, 132, 145, 148, 165, 175, 177, 188, 189, 192, 201, 228, 229, 234, 244, 247, 254, 258, 270, 281, 293, 296, 302, 310, 330, 331, 338, 346, 355, 369, 372, 373, 380, 389, 396, 410, 420, 429, 430, 442, 444, 452, 453, 474, 495, 544, 568, 570, 584, 590, 626, 636, 688, 702, 748, 748, 803, 823], "q = (1, 0, 1/2)": [68, 72, 74, 78, 88, 92, 94, 100, 125, 127, 140, 152, 168, 172, 181, 196, 203, 205, 208, 224, 229, 241, 250, 250, 251, 262, 267, 270, 271, 286, 290, 302, 306, 309, 322, 334, 346, 360, 363, 365, 395, 399, 406, 423, 434, 452, 461, 463, 465, 487, 488, 515, 525, 541, 598, 608, 622, 687, 725, 784, 786, 798, 828]}, "dispersion_cm-1": {"(ζ, 0, 0)": {"ζ = 0": [0, 0, 0, 76, 86, 87, 88, 111, 136, 137, 140, 144, 157, 158, 171, 195, 202, 204, 234, 235, 235, 241, 244, 245, 254, 272, 273, 277, 279, 293, 298, 302, 307, 308, 319, 325, 326, 338, 373, 378, 399, 402, 417, 437, 444, 450, 452, 461, 466, 474, 489, 510, 527, 558, 595, 610, 618, 646, 718, 754, 784, 790, 864], "ζ = 1/2*": [37, 45, 64, 74, 84, 88, 93, 106, 128, 129, 140, 144, 157, 166, 171, 196, 198, 202, 228, 231, 232, 236, 244, 246, 257, 273, 273, 276, 278, 290, 297, 302, 309, 312, 315, 319, 336, 347, 368, 377, 399, 399, 420, 425, 447, 450, 456, 463, 464, 475, 488, 503, 528, 566, 594, 610, 620, 646, 724, 759, 784, 797, 851], "ζ = 1": [60, 62, 79, 81, 84, 95, 96, 99, 122, 127, 132, 145, 146, 170, 177, 196, 199, 203, 221, 227, 229, 229, 245, 245, 258, 268, 274, 276, 283, 293, 299, 300, 309, 314, 315, 316, 341, 351, 366, 372, 399, 403, 413, 423, 451, 453, 455, 459, 467, 472, 487, 499, 528, 572, 594, 610, 621, 646, 729, 761, 793, 807, 828]}, "(0, ζ, 0)": {"ζ = 0": [0, 0, 0, 76, 86, 87, 88, 115, 121, 137, 143, 144, 150, 157, 171, 202, 204, 215, 224, 235, 241, 244, 245, 251, 259, 270, 272, 275, 279, 293, 298, 300, 307, 318, 324, 326, 338, 348, 373, 373, 397, 402, 417, 443, 444, 450, 451, 461, 472, 489, 502, 510, 527, 594, 604, 610, 618, 693, 696, 720, 754, 790, 863], "ζ = 1/2*": [65, 70, 76, 77, 122, 125, 129, 147, 154, 159, 176, 179, 181, 194, 195, 198, 229, 230, 234, 243, 250, 251, 257, 274, 276, 288, 301, 303, 311, 324, 333, 341, 345, 356, 365, 373, 374, 379, 390, 391, 415, 419, 431, 431, 441, 443, 450, 458, 469, 497, 544, 568, 570, 584, 590, 626, 636, 687, 702, 748, 748, 803, 823], "ζ = 1": [60, 62, 79, 81, 84, 95, 96, 99, 122, 127, 132, 145, 146, 170, 177, 196, 199, 203, 221, 227, 229, 229, 245, 245, 258, 268, 274, 276, 283, 293, 299, 300, 309, 314, 315, 316, 341, 351, 366, 372, 399, 403, 413, 423, 451, 453, 455, 459, 467, 472, 487, 499, 528, 572, 594, 610, 621, 646, 729, 761, 793, 807, 828]}, "(0, 0, ζ)": {"ζ = 0": [0, 0, 0, 76, 86, 87, 96, 111, 122, 137, 140, 144, 150, 157, 171, 195, 202, 204, 227, 235, 241, 244, 245, 251, 265, 272, 274, 277, 279, 293, 298, 307, 308, 316, 324, 326, 338, 351, 373, 377, 398, 399, 417, 444, 450, 450, 461, 466, 468, 472, 489, 510, 510, 527, 595, 610, 618, 645, 717, 754, 790, 820, 873], "ζ = 1/4*": [28, 36, 58, 75, 82, 83, 102, 113, 122, 129, 130, 145, 160, 168, 186, 195, 196, 202, 218, 229, 236, 245, 248, 256, 262, 267, 270, 274, 277, 291, 298, 304, 311, 319, 326, 331, 338, 355, 366, 378, 395, 399, 417, 443, 447, 448, 456, 463, 473, 485, 489, 510, 511, 526, 596, 609, 614, 661, 709, 759, 785, 827, 876], "ζ = 1/2": [50, 61, 69, 72, 74, 80, 115, 116, 120, 122, 146, 147, 158, 166, 190, 194, 195, 202, 217, 224, 237, 248, 248, 250, 258, 267, 269, 270, 274, 285, 301, 302, 313, 325, 327, 330, 342, 355, 362, 379, 393, 398, 418, 438, 446, 454, 454, 458, 479, 486, 495, 509, 511, 525, 598, 608, 613, 684, 690, 765, 778, 833, 879]}}, "density_of_states": {"bin_width_cm-1": 50, "percent_of_modes": [0, 8, 7, 8, 11, 11, 10, 9, 8, 6, 3, 5, 3, 2, 3, 3, 2, 0]}, "mean_frequency_cm-1": 352, "mean_frequency_by_element_cm-1": {"Ba": 95, "Fe": 251, "Ti": 320, "O": 417}, "debye_temperature_of_the_mean_frequency_K": 676, "widest_gap_cm-1": 0, "zero_point_energy_meV_per_atom": 65.5, "vibrational_free_energy_meV_per_atom": {"50 K": 65, "100 K": 64, "200 K": 55, "298 K": 38, "600 K": -48, "1000 K": -219}, "vibrational_entropy_J_per_K_mol_atoms": {"50 K": 1.3, "100 K": 4.6, "200 K": 12.6, "298 K": 19.5, "600 K": 34.6, "1000 K": 46.7}, "isochoric_heat_capacity_J_per_K_mol_atoms": {"50 K": 2.7, "100 K": 7.7, "200 K": 15.3, "298 K": 19.3, "600 K": 23.2, "1000 K": 24.3}, "isochoric_specific_heat_at_298_K_J_per_g_K": 0.514, "mean_on_site_force_constant_N_per_m": {"Ba": 92, "Fe": 254, "Ti": 368, "O": 196}, "rms_displacement_along_one_axis_at_298_K_Å": {"Ba": 0.091, "Fe": 0.069, "Ti": 0.065, "O": 0.081}, "rms_displacement_along_one_axis_at_0_K_Å": {"Ba": 0.038, "Fe": 0.039, "Ti": 0.039, "O": 0.057}, "rms_displacement_by_axis_at_298_K_Å": {"Ba": {"a": 0.092, "b": 0.073, "c": 0.105}, "Fe": {"a": 0.07, "b": 0.061, "c": 0.073}, "Ti": {"a": 0.067, "b": 0.067, "c": 0.063}, "O": {"a": 0.082, "b": 0.082, "c": 0.08}}}, "structure": {"cell": {"a": 15.257, "b": 3.893, "c": 9.161, "beta": 98.69}, "sites": [["Ba", "4i", 0.4499, 0, 0.2314], ["Fe", "4i", 0.2408, 0, 0.7673], ["Ti", "4i", 0.1212, 0, 0.0898], ["Ti", "4i", 0.168, 0, 0.4378], ["O", "2a", 0, 0, 0], ["O", "4i", 0.0708, 0, 0.299], ["O", "4i", 0.1286, 0, 0.6148], ["O", "4i", 0.1642, 0, 0.9151], ["O", "4i", 0.2354, 0, 0.2404], ["O", "4i", 0.2992, 0, 0.569], ["O", "4i", 0.3683, 0, 0.8874]], "relaxed_in": "r²SCAN+U (U = 2.5 eV on Fe and 1.4 eV on Ti)", "starting_structure": "a calculated one from the Alexandria database"}, "ground_state": {"method": "r²SCAN+U", "program": "dft", "energy_above_hull_meV_per_atom": 7, "magnetic_order": "antiferromagnetic"}, "notes_on_the_results": {"notes": ["The zone's boundary is listed only where a wave doubles the cell. The softest mode there has 43% of its kinetic energy on Ba, 24% on O, 18% on Ti and 16% on Fe, and moves the atoms mostly along a. O moves furthest.", "The spectrum has no gap wider than 6 cm⁻¹.", "The forces are those of its calculated antiferromagnetic order at 0 K."]}, "run_times": {"this_property": ["r²SCAN+U single point, 298 runs (spin-polarised): from 27 s (42 atoms, 48 k-points) to 1.9 min (84 atoms, 24 k-points) on 16 vCPUs (AMD EPYC), summing to 6.1 h.", "PBEsol+U single point, 2 runs (42 atoms, spin-polarised): 12 s (18 k-points) and 31 s (80 k-points) on 16 vCPUs (AMD EPYC).", "PBEsol+U relaxation (42 atoms, 18 k-points, spin-polarised, 6 steps): 22 s on 16 vCPUs (AMD EPYC).", "PBEsol+U single point with band energies, 2 runs (42 atoms, 80 k-points, spin-polarised): 53 s (bands at 60 k-points) and 99 s (bands at 107 k-points) on 16 vCPUs (AMD EPYC).", "PBEsol+U DFPT permittivity and Born charges with their ground state (42 atoms, 36 k-points, further k-points of its own for the field's response, spin-polarised): 2.4 min on 16 vCPUs (AMD EPYC).", "phonopy, phonon spectrum and thermal properties from given force constants (21 atoms): 9 s on 4 vCPUs (AMD EPYC).", "phonopy, phonon density of states from given force constants (21 atoms): 4 s on 4 vCPUs (AMD EPYC).", "phonopy, phonon dispersion from given force constants (21 atoms): 2 s on 4 vCPUs (AMD EPYC).", "Together these used 99 vCPU-hours."]}}